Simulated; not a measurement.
{"formula": "Pd14CuGa", "space_group": "Amm2", "property": "magnetocrystalline anisotropy and orbital moments", "method": {"name": "r²SCAN with spin–orbit coupling, in the projected form, by second variation, summed by tetrahedra, without the spins' canting", "program": "dft", "known_error": "On 20 ferromagnetic metals in our tests, given their measured structures and orders, it had the measured easy direction for 16 and the anisotropy constant within a factor of two for 10, but another order can reverse its sign. r²SCAN has no unique form for spins that can tilt. On 60 random magnets with small cells, in the DFT code but with smearing, older PAW data and coarser k-meshes, the spin–orbit part in its multicollinear form, which we trust less, differed from the projected form's by a median of 21%, and had the other sign for 6."}, "notes": ["The anisotropy is for 0 K, and includes the dipolar energy. We haven't tested the orbital moments against measurements.", "An element's sites are numbered as they come in the structure."], "caution": "The crystal's structure or ground state is in some doubt; see the notes after the results.", "structure": {"cell": {"a": 8.978, "b": 5.541, "c": 9.455}, "sites": [["Pd", "2a", 0, 0, 0.0004], ["Pd", "2a", 0, 0, 0.5], ["Pd", "4c", 0.2508, 0, 0.1711], ["Pd", "4c", 0.2509, 0, 0.6702], ["Pd", "4d", 0, 0.25, 0.2519], ["Pd", "4e", 0.5, 0.2502, 0.5978], ["Pd", "8f", 0.2614, 0.249, 0.9182], ["Cu", "2b", 0.5, 0, 0.3423], ["Ga", "2b", 0.5, 0, 0.8428]], "relaxed_in": "r²SCAN", "starting_structure": "a calculated one from the Alexandria database"}, "values": {"anisotropy_constant_MJ_per_m3": 0.2, "anisotropy_energy_meV_per_magnetic_atom": 0.024, "easy_axis": "c", "hard_axis": "a", "direction_is_clear_of_the_k_point_error": true, "spin_magnetisation_T": 0.17, "orbital_moments_μB": {"spins along c": {"Pd1": 0.05, "Pd2": 0.044, "Pd3": 0.038, "Pd4": 0.03, "Pd5": 0.045, "Pd6": 0.024, "Pd7": 0.023}, "spins along b": {"Pd1": 0.055, "Pd2": 0.047, "Pd3": 0.04, "Pd4": 0.035, "Pd5": 0.043, "Pd6": 0.019, "Pd7": 0.02}}}, "ground_state": {"method": "r²SCAN", "program": "dft", "energy_above_hull_meV_per_atom": 31, "magnetic_order": "ferromagnetic", "kind_of_order_is_decided_in_this_method": false}, "notes_on_the_results": {"notes": ["Spin–orbit coupling is added to the collinear state by second variation. In r²SCAN the spin moments within atomic spheres are Pd1 0.35, Pd2 0.31, Pd3 0.29, Pd4 0.26, Pd5 0.37, Pd6 0.18, Pd7 0.20 μB.", "The easiest direction is c. Spins along b cost 0.0239 meV per magnetic atom more, and along a, the hardest, 0.0648. The barrier between the first two is K = 0.196 MJ/m³, to within about 0.048 from the k-points and how they are summed.", "In meV per magnetic atom, the energy along b less that along c is made of +0.0261 from spin–orbit coupling in second variation with smearing, −0.0021 from removing the smearing and +0.0000 from the dipolar fields between the atoms (without a sample's shape). Half the change in each element's spin–orbit energy is Pd +0.0195, Cu −0.0008, Ga +0.0000. That splits what two elements cause together equally between them, and would add up to the first part if second order were exact.", "Orbital moments are means over a site's atoms, projected on orthogonalised (Löwdin) atomic orbitals, in second variation, and positive where parallel to the atom's spin.", "The anisotropy field 2|K|/M would be 2.87 T and the hardness 2.89, but no field, magnetic hardness or energy product is given as a value where μ₀M is under 0.2 T.", "The dipolar part is summed over the spin density of the run without spin–orbit coupling. It leaves out each atom's field on itself, taking an atom to be all the points that lie nearest to it.", "In its projected form, r²SCAN sees the spin density only along the direction that is being tested, so a tilt of the spins away from that direction has no exchange field. Symmetry lets the spins cant when they lie along some of these directions. The projected form leaves out the energy of that canting, which can exceed the whole anisotropy, and reverse its sign.", "The finest k-mesh has 4,860 points. The directions' energies are summed on it by tetrahedra, which have no smearing but converge more slowly with the k-mesh. The density, the spin and orbital moments and the elements' shares have a Gaussian smearing of 0.1 eV. The PAW data and the cutoff, of 495 eV, are the defaults of the DFT code.", "The remaining notes are on the crystal's structure and ground state.", "The magnetic order is undecided, since the lowest states are too close to rank with confidence. DFT often gives a metal weak moments that the real one lacks, so this one's may not be real."]}, "run_times": {"this_property": ["r²SCAN single point (16 atoms, 180 k-points, spin-polarised): 2.5 min on 8 vCPUs (Intel Xeon).", "NumPy and SciPy, dipolar sum over the spin density: 31 s on 8 vCPUs (Intel Xeon).", "r²SCAN single point with force-theorem magnetic anisotropy, continued from the converged state, 2 runs (16 atoms, 180 k-points, spin-polarised): 41 min (1,440-point k-mesh for the non-self-consistent bands) and 55 min (4,860-point k-mesh for the non-self-consistent bands) on 8 vCPUs (Intel Xeon).", "Together these used 13 vCPU-hours."]}}